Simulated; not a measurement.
{"formula": "LiBr", "space_group": "Fm-3m", "property": "the elastic constants, and the bulk, shear and Young's moduli", "method": {"name": "small strains, starting from the crystal as relaxed in r²SCAN+D3", "program": "our DFT code", "run_in": "r²SCAN+D3", "as_run": ["Our DFT code strained the relaxed crystal, in r²SCAN+D3."], "in_general": "The cell is strained slightly along each independent direction, its atoms are relaxed, and the elastic constants are read from the stresses, in the ground state's own method and magnetic order. The moduli are Hill's means for a dense polycrystal at 0 K. They say how a perfect crystal gives at first, and nothing of when it yields or breaks. Our DFT code, VASP or ABINIT gives the forces and stresses, and our own scripts fit the constants to them. Outside our DFT code they also relax the atoms, and they correct VASP's stress for its cutoff."}, "notes": ["Our DFT code strained the relaxed crystal, in r²SCAN+D3."], "values": {"bulk_modulus_in_GPa": 30, "shear_modulus_in_GPa": 21, "Young's_modulus_in_GPa": 51}, "structure": {"cell": {"a": 5.421}, "sites": [["Li", "4a", 0, 0, 0], ["Br", "4b", 0.5, 0.5, 0.5]], "relaxed_in": "r²SCAN+D3", "starting_structure": "a measured one from the Crystallography Open Database"}, "notes_on_the_results": {"notes": ["Elastic constants in GPa (atoms relaxed under strains of about 1%): C₁₁ = 54.7, C₁₂ = 17.9, C₄₄ = 22.6.", "A polycrystal, by Hill's mean: bulk modulus 30.2 GPa, shear modulus 20.8 GPa, Young's modulus 50.7 GPa, Poisson's ratio 0.22."]}, "run_times": {"this_calculation": ["Our DFT code, r²SCAN+D3 relaxation in a fixed cell for the elastic constants, 2 runs (2 atoms, 432 k-points, 1 step): 2 to 4 s each on 4 vCPUs (Intel Xeon)."]}}